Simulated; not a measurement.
{"formula": "CaZn2(PO4)2", "space_group": "P-1", "property": "orbital make-up of the electronic states", "method": {"name": "r²SCAN, with Löwdin's projections of the states", "program": "our DFT code", "known_error": "In our tests on 61 crystals, our DFT code and VASP agreed within 0.05 eV on a centre and 1 point on a share nine times in ten, but another choice of orbitals often changes a share by 10 to 60% of itself, and typically moves a centre by 0.1 eV, or by 0.3 for an early metal's d and 0.7 for a metal's p."}, "notes": ["Our DFT code projects the states on free atoms' orbitals, made orthogonal by Löwdin's method, and our own script averages over energy, so counts and shares are approximate.", "A shell's centre is the mean energy of the middle 80% of its filled states, over all its element's atoms, and its marks are the means around their 10% and 90% points. Its count includes its share of the bonds, so a formally empty shell has one too.", "What a shell has below the lowest energy that is counted, as in the 2s bands of N, O and F, is left out, so its count can be short.", "In our tests against measurement (in arXiv:1505.05245 and arXiv:2007.11150), r²SCAN put the d states of Zn and Cd 1.6 to 3.2 eV too high.", "Energies are from the valence-band top, and states are counted down to −12 eV, or −17 for Zn 3d. A shell may have gaps between its marks, so its centre is a mean and needn't be a level. Weight in a distant band can pull a mark far out, and the centre too.", "The shares of the highest filled and the lowest empty state are means over any states that are degenerate with them. Those within 0.3 eV can differ, since a flatter band nearby can outweigh that state.", "The empty d shell of Ca is projected on for the shares, and not for the counts.", "The d shell of Ca is wide enough to take in part of the neighbours' states, so its weight in the filled states can be too high.", "The remaining notes are on the crystal's structure and ground state.", "The gap in r²SCAN is typically 20 to 30% too narrow, by our tests."], "caution": "Some of these results are doubtful; see the notes after them.", "values": {"filled_shells": {"Zn 3d": {"electrons_per_atom": 9.9, "centre_eV": -4.09, "lower_mark_eV": -5.7, "upper_mark_eV": -2.0}, "P 3p": {"electrons_per_atom": 1.0, "centre_eV": -5.03, "lower_mark_eV": -6.4, "upper_mark_eV": -2.4}, "O 2p": {"electrons_per_atom": 5.2, "centre_eV": -2.86, "lower_mark_eV": -6.5, "upper_mark_eV": -0.5}}, "shares_within_0.3_eV_of_the_valence_band_top_percent": {"O 2p": 92, "Zn 3d": 6, "Ca 3d": 1, "the rest": 1}, "shares_within_0.3_eV_of_the_conduction_band_bottom_percent": {"O 2p": 6, "Ca 3d": 1, "P 3p": 1, "the rest": 92}, "shares_of_the_highest_filled_state_percent": {"O 2p": 93, "Zn 3d": 6, "the rest": 1}, "shares_of_the_lowest_empty_state_percent": {"O 2p": 4, "the rest": 95}}, "structure": {"cell": {"a": 4.963, "b": 8.411, "c": 8.953, "alpha": 113.72, "beta": 102.32, "gamma": 94.3}, "sites": [["Ca", "2i", 0.2235, 0.232, 0.0553], ["Zn", "2i", 0.1629, 0.4212, 0.7155], ["Zn", "2i", 0.3792, 0.1098, 0.4134], ["P", "2i", 0.1102, 0.7802, 0.6932], ["P", "2i", 0.3146, 0.7071, 0.1785], ["O", "2i", -0.007, 0.6697, 0.1471], ["O", "2i", 0.0094, 0.3858, 0.2931], ["O", "2i", 0.0406, 0.9395, 0.83], ["O", "2i", 0.0585, 0.2258, 0.4792], ["O", "2i", 0.3796, 0.7539, 0.0425], ["O", "2i", 0.4244, 0.7877, 0.7026], ["O", "2i", 0.4354, 0.8674, 0.3556], ["O", "2i", 0.4367, 0.5496, 0.1949]], "relaxed_in": "r²SCAN", "starting_structure": "a calculated one from the Materials Project"}, "ground_state": {"method": "r²SCAN", "program": "our DFT code", "energy_above_hull_meV_per_atom": 0, "magnetic_order": "none"}, "notes_on_the_results": {"notes": ["The rest of the states lies in shells that aren't named, such as most elements' outer s, or in no orbital, as between the atoms. At the conduction-band bottom it is so large that the named shells are a poor description. Most metals' empty p shells aren't projected on, so their neighbours' counts and shares take in part of that weight."]}, "run_times": {"this_property": ["Our DFT code, r²SCAN single point with density of states, 2 runs (26 atoms, 96 k-points, 672-point k-mesh for the density of states): 50 to 55 s each on 16 vCPUs (AMD EPYC).", "Of these, the runs added for the analysis of the shells used 15 vCPU-minutes.", "Of these, the runs added for the analysis of the band edges used 13 vCPU-minutes."]}}